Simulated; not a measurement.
{"formula": "C14H12O8S", "space_group": "P-1", "property": "effective masses", "method": {"name": "r²SCAN+rVV10 without spin–orbit coupling or phonons, as the bare bands' conductivity masses, averaged over each edge's carriers at 300 K", "program": "The DFT code and BoltzTraP2 26.3.1"}, "notes": ["A carrier's mass is the harmonic mean over directions.", "The distance to the next band is the least at one k-point, among the states within 0.1 eV of the edge.", "A density-of-states mass gives the effective density of states at 300 K, and can lie under the conductivity mass where a band isn't parabolic.", "Values are capped at 50 mₑ. A heavier mass is only rough, and the interpolation's noise can make it far too light.", "Coordinates of k are in the reciprocal axes of the conventional cell.", "The remaining notes are on the crystal's structure and ground state.", "In a crystal of molecules, the gap in r²SCAN+rVV10 was typically 35 to 45% narrower than by G₀W₀ in our tests."], "structure": {"cell": {"a": 6.055, "b": 7.097, "c": 15.938, "alpha": 93.94, "beta": 96.92, "gamma": 109.7}, "sites": [["C", "2i", 0.003, 0.1683, 0.1548], ["C", "2i", 0.0097, 0.2577, 0.9881], ["C", "2i", 0.02, 0.3057, 0.8996], ["C", "2i", 0.1315, 0.8165, 0.296], ["C", "2i", 0.1539, 0.7382, 0.3829], ["C", "2i", 0.2062, 0.8204, 0.9817], ["C", "2i", 0.2092, 0.865, 0.8984], ["C", "2i", 0.2098, 0.694, 0.2311], ["C", "2i", 0.2191, 0.2489, 0.1254], ["C", "2i", 0.2229, 0.294, 0.0422], ["C", "2i", 0.4156, 0.7729, 0.412], ["C", "2i", 0.469, 0.726, 0.2612], ["C", "2i", 0.4783, 0.9564, 0.669], ["C", "2i", 0.4976, 0.6504, 0.3483], ["H", "2i", 0, 0.1317, 0.2196], ["H", "2i", 0.0469, 0.1847, 0.7248], ["H", "2i", 0.0832, 0.8123, 0.4297], ["H", "2i", 0.0999, 0.5354, 0.2259], ["H", "2i", 0.3701, 0.8442, 0.0235], ["H", "2i", 0.3758, 0.9258, 0.8743], ["H", "2i", 0.3191, 0.3349, 0.6306], ["H", "2i", 0.3841, 0.2753, 0.1673], ["H", "2i", 0.3899, 0.3557, 0.0185], ["H", "2i", 0.3736, 0.7969, 0.6647], ["H", "2i", 0.4485, 0.7374, 0.4765], ["H", "2i", 0.4566, 0.3432, 0.786], ["O", "2i", 0.0108, 0.5243, 0.3712], ["O", "2i", 0.1998, 0.3946, 0.8717], ["O", "2i", 0.1976, 0.7603, 0.1484], ["O", "2i", 0.2163, 0.375, 0.4791], ["O", "2i", 0.2846, 0.0232, 0.3054], ["O", "2i", 0.3591, 0.4368, 0.3395], ["O", "2i", 0.3953, 0.0612, 0.7281], ["O", "2i", 0.4483, 0.0182, 0.5879], ["S", "2i", 0.1301, 0.3526, 0.3887]], "relaxed_in": "r²SCAN+rVV10", "starting_structure": "a measured one from the Crystallography Open Database"}, "values": {"electron_mass_mₑ": 3.4, "electron_masses_by_direction_mₑ": {"at 8° from b": 1.4, "at 12° from the normal to the bc plane": 5.3, "normal to the ab plane": "over 50"}, "electron_density_of_states_mass_mₑ": 3.8, "effective_density_of_conduction_states_at_300_K_per_cm3": 1.9e+20, "conduction_bottom_at": "zone-boundary point k = (0.5, 0, 0)", "distance_to_the_next_conduction_band_eV": 0.53, "hole_mass_mₑ": 6.2, "hole_masses_by_direction_mₑ": {"at 18° from [1−10]": 2.9, "at 9° from [110]": 7.5, "normal to the ab plane": "over 50"}, "hole_density_of_states_mass_mₑ": 5.0, "effective_density_of_valence_states_at_300_K_per_cm3": 2.8e+20, "valence_top_at": "zone-boundary point k = (0.5, 0, 0)", "distance_to_the_next_valence_band_eV": 0.23}, "ground_state": {"method": "r²SCAN+rVV10", "program": "dft", "energy_above_hull_meV_per_atom": 282, "magnetic_order": "none"}, "notes_on_the_results": {"notes": ["Electrons, whose edge lies at the zone-boundary point k = (0.5, 0, 0): 1.44 mₑ at 8° from b, 5.32 at 12° from the normal to the bc plane and 50000 normal to the ab plane, with a harmonic mean of 3.40. Their density-of-states mass, with all bands and valleys, is 3.84 mₑ. At the edge's own wavevector, the next band lies 0.69 eV higher. Among the states within 0.1 eV of the edge, that vertical distance falls to about 0.53 eV.", "Holes, whose edge lies at the zone-boundary point k = (0.5, 0, 0): 2.87 mₑ at 18° from [1−10], 7.54 at 9° from [110] and 17000 normal to the ab plane, with a harmonic mean of 6.23. Their density-of-states mass, with all bands and valleys, is 4.95 mₑ. At the edge's own wavevector, the next band lies 0.40 eV lower. Among the states within 0.1 eV of the edge, that vertical distance falls to about 0.23 eV.", "The remaining notes are on the crystal's structure and ground state.", "Its volume ends 6% smaller than in the measured structure from which it began. The calculation leaves out thermal and zero-point expansion."], "on_the_method": {"known_error": "We have no test on crystals of molecules or on bands as narrow as its electrons' and holes', whose masses depend strongly on the functional, and whose real carriers often hop as small polarons."}}, "run_times": {"this_property": ["r²SCAN+rVV10 single point with band energies, 6 runs (70 atoms, 16 k-points): from 13 s (bands at 1 k-point) to 1.9 min (bands at 320 k-points) on 16 vCPUs, summing to 5.5 min.", "BoltzTraP2, band interpolation and Boltzmann transport (70 atoms, 5 bands, 440 irreducible k-points): 3 s on 4 vCPUs (AMD EPYC).", "Together these used 89 vCPU-minutes."]}}